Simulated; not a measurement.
{"formula": "CsMgCl3·6H2O", "space_group": "C2/c", "property": "surface energy and band edges", "of": {"face": "(0 0 1)", "terminations": ["half a plane of CsCl2, with H at 1.02 Å beneath it as cut", "half a plane of CsCl2, with H at 1.02 Å beneath it as cut"], "pattern": "1 of 2 that end so"}, "method": {"name": "r²SCAN on a slab, with HSE06 for the band edges that are marked so", "program": "dft", "known_error": "In our tests on ten faces, ionisation energies were on average 0.4 eV off in HSE06 and 0.8 in r²SCAN, and up to 1.1 and 1.7 too low (MgO), and seven faces' affinities 0.3 and 0.4 eV off on average, and up to 0.9 and 1.2; the surface energy is untested."}, "notes": ["The band edges are the crystal's own, and leave out the face's states in the gap, which either side may hold.", "The cut leaves half of one plane on each side, and a face that ends in a whole plane can have very different values.", "The cut breaks 4.4 Cs–Cl (3.37 to 3.39 Å) bonds per nm², besides 8.7 H–Cl (2.21 to 2.27 Å) contacts, for the two new faces together.", "The slab's two sides end in the same planes, but their atoms may lie differently, so its energy and stress are their means, and any pair of numbers has one for each.", "The slab is bare and stoichiometric. A learned potential (PET-OMat) chose its cut and starting positions, from which r²SCAN relaxed it, with its middle held. A reconstruction may have been missed.", "The remaining notes are on the crystal's structure and ground state.", "The gap in r²SCAN is typically 20 to 30% too narrow, by our tests."], "caution": "Some of these results are doubtful; see the notes after them.", "structure": {"cell": {"a": 9.462, "b": 9.666, "c": 13.523, "beta": 90.35}, "sites": [["Cs", "4e", 0, 0.4818, 0.25], ["Mg", "4a", 0, 0, 0], ["O", "8f", 0.0842, 0.1887, 0.9623], ["O", "8f", 0.0971, 0.0107, 0.137], ["O", "8f", 0.1805, 0.093, 0.4441], ["H", "8f", 0.0519, 0.2814, 0.9793], ["H", "8f", 0.1244, 0.0708, 0.6748], ["H", "8f", 0.1404, 0.1997, 0.9027], ["H", "8f", 0.146, 0.0891, 0.1669], ["H", "8f", 0.1962, 0.1426, 0.3825], ["H", "8f", 0.2262, 0.4295, 0.5298], ["Cl", "4b", 0, 0.5, 0], ["Cl", "8f", 0.2331, 0.2487, 0.7547]], "relaxed_in": "r²SCAN", "starting_structure": "a measured one from the Crystallography Open Database", "slab": {"atoms": 184, "thickness_A": 27.0, "surface_cell": {"a": 6.76, "b": 13.53, "gamma": 88.8}}}, "values": {"mean_surface_energy_J_per_m2": 0.21, "ionisation_energy_eV": [6.93, 7.19], "electron_affinity_eV": [1.37, 1.63], "ionisation_energy_hse06_eV": [7.54, 7.8], "electron_affinity_hse06_eV": [1.13, 1.4], "filled_surface_states_above_valence_top_eV": 0.78, "mean_tensile_surface_stress_averaged_over_directions_N_per_m": 0.3, "outer_atoms_move_out_from_slab_middle_A": [{"Cl": {"least": -0.51, "greatest": -0.35}, "Cs": 0.04}, {"Cl": {"least": -0.72, "greatest": -0.29}, "Cs": 0.14}]}, "ground_state": {"method": "r²SCAN", "program": "dft", "energy_above_hull_meV_per_atom": 0, "magnetic_order": "none"}, "notes_on_the_results": {"notes": ["Relaxing moves H atoms by up to 1.5 Å, so the values are of a face that has rearranged, and may no longer end as it was cut.", "Another cut of this face gives 0.21 J/m², as the mean of its two sides.", "Another cut of this face gives 0.23 J/m².", "The remaining notes are on the crystal's structure and ground state.", "The crystal's relaxation began in space group P1 with 46 atoms in the primitive cell, and ended within 0.03 Å of the higher symmetry of space group C2/c."]}, "run_times": {"this_property": ["The learned potential PET-OMat, first guess at the structure, which DFT may not use (46 atoms): 21 s on 4 vCPUs (AMD EPYC).", "The learned potential PET-OMat, screening and relaxations of candidate slabs, 5 runs: from 3.5 min (at most 128 atoms, 1 face) to 19 min (at most 200 atoms, 9 faces) on 16 vCPUs, summing to 50 min.", "r²SCAN single point, 27 runs: from 13 s (92 atoms, 2 k-points, cell with vacuum) to 5.5 min (138 atoms, 32 k-points, cell with vacuum) on 16 vCPUs (AMD EPYC), summing to 39 min.", "r²SCAN relaxation in a fixed cell, 8 runs (cell with vacuum): from 53 s (92 atoms, 6 k-points, 7 steps) to 6.4 min (230 atoms, 4 k-points, 8 steps) on 16 vCPUs, summing to 17 min.", "r²SCAN single point with band energies, 5 runs: from 10 s (46 atoms, 12 k-points, bands at 1 k-point) to 4.8 min (230 atoms, 6 k-points, bands at 14 k-points, cell with vacuum) on 16 vCPUs (AMD EPYC), summing to 14 min.", "r²SCAN single point with band energies (46 atoms, 8 k-points, bands at 1 k-point): 20 s on 4 vCPUs (AMD EPYC).", "HSE06 single point with band energies (46 atoms, 8 k-points, bands at 3 k-points): 37 s on 16 vCPUs (AMD EPYC).", "HSE06 single point, 3 runs (92 atoms, cell with vacuum): from 62 s (4 k-points) to 75 s (2 k-points) on 16 vCPUs (AMD EPYC), summing to 3.3 min.", "Together these used 33 vCPU-hours.", "These runs were for 7 cuts of its faces together."]}}